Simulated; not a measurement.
{"formula": "BiSeI", "space_group": "Pnma", "property": "the gap in a hybrid that is tuned to an exact condition in this crystal", "method": {"name": "an optimally tuned hybrid, starting from the crystal as relaxed in r²SCAN+rVV10", "program": "Our DFT code; Quantum ESPRESSO 7.5 and the patched development version 8.0dev_s227 for the tuning; Wannier90 4.0.3", "run_in": "an optimally tuned hybrid with spin–orbit coupling", "in_general": "It is a PBE-based variant of Wing et al.'s hybrid (arXiv:2012.03278). Exact exchange has a share 1/ε∞ at long range. At short range it is tuned until removing an electron from a valence Wannier function costs its level's depth. Elements beyond Ni bring spin–orbit coupling. On 16 simple solids' measured cells, ours missed measured gaps by 0.13 eV on average, 0.4 at worst, allowing for omitted zero-point motion. Quantum ESPRESSO gives the energies, Wannier90 the function, pydefect the images' term and our DFT code the bands. Our own scripts find the share and the function's level and spread, and take spin–orbit coupling and off-mesh edges from a simpler hybrid.", "caveats": ["With r²SCAN's permittivity in place of a hybrid's, this version's gaps lay 0.1 eV under the published method's on average in 16 solids, and 0.3 eV under at most."]}, "notes": ["The crystal as relaxed in r²SCAN+rVV10 was calculated, with no atom moved, in a hybrid based on PBE whose share of exact exchange changes smoothly with the distance between electrons, from one value to another, and is half-way at 1.3 Å. That distance, set by a range parameter of 0.2 per bohr, is held fixed. Quantum ESPRESSO and Wannier90 tuned the share, and our DFT code gave the bands.", "None of the solids behind this hybrid's stated error has an element beyond Ba, so its error here may be larger."], "caution": "Some of these results are doubtful; see the notes after them.", "structure": {"cell": {"a": 8.795, "b": 4.226, "c": 10.663}, "sites": [["Bi", "4c", 0.1256, 0.25, 0.1285], ["Se", "4c", 0.3313, 0.25, 0.4511], ["I", "4c", 0.0152, 0.25, 0.6735]], "relaxed_in": "r²SCAN+rVV10", "starting_structure": "a measured one from the Crystallography Open Database"}, "values": {"band_gap_by_the_optimally_tuned_hybrid_in_eV": 1.65, "excess_of_the_least_direct_gap_over_the_band_gap_by_the_optimally_tuned_hybrid_in_eV": 0.05, "tuned_share_of_exact_exchange_at_short_range_in_%": 33.8, "spread_of_the_Wannier_function_that_it's_tuned_on_in_Å²": 2.98}, "notes_on_the_results": {"notes": ["At long range the share is 10.8%, the inverse of the electronic permittivity, which by perturbation theory in r²SCAN is 9.25, the mean of the principal values 7.47, 8.94 and 11.33. One share is a rough description of screening that differs so much by direction.", "The share at short range was tuned on a Wannier function of the topmost isolated valence bands (6 per formula unit). Of the functions nearest to I, which make up 59% of the levels near the valence top, it had the highest mean level in a first trial. Its centre is at I, and its spread is 2.98 Å². The functions nearest to Se make up 41%, and tuning on one of them could move the gap by a few tenths of an eV or more.", "In exact theory, taking an electron out of the highest filled level costs just that level's depth. A solid's bands are too spread out to show whether a hybrid obeys this, so it is asked of the function. In a cell of 36 atoms, with 0.21 eV added for the hole's periodic images, taking the electron out cost 0.17 eV more than the depth at a share of 24%, and within 0.01 eV of the depth at a share of 34%. A straight line through those gives the tuned share, 33.8%. An error of a tenth in the images' term would move that by 1.3 points.", "Band gap in the tuned hybrid, with spin–orbit coupling: 1.65 eV, indirect, from a point near k = (0.01, 0, 0.42) to a point near k = (0.28, 0, 0.36). At their nearest, the two edges' k-points lie 0.19 Å⁻¹ apart. The least direct gap is 1.69 eV, at a point near k = (0.01, 0, 0.42). Without the coupling the band gap is 2.43 eV. The change that the coupling makes was found on a coarser k-mesh. Here k is in the reciprocal axes of the conventional cell."]}, "run_times": {"this_calculation": ["Our DFT code, r²SCAN DFPT permittivity and Born charges with their ground state (12 atoms, 40 k-points, further k-points of its own for the field's response): 65 s on 16 vCPUs (AMD EPYC).", "pydefect, image-charge correction: 2 s on 4 vCPUs (AMD EPYC).", "Our DFT code, PBE0 single point with band energies, 2 runs (12 atoms): 81 s (8 k-points, bands at 7 k-points) and 3.3 min (32 k-points, bands at 4 k-points) on 16 vCPUs.", "Our DFT code, range-separated hybrid single point, 2 runs (12 atoms): 29 s (8 k-points) and 2.3 min (32 k-points) on 16 vCPUs.", "Our DFT code, r²SCAN+SOC single point with band energies (12 atoms, 16 k-points, with a search for the band edges over many further k-points): 15 s on 16 vCPUs (Intel Xeon).", "Our DFT code, PBE0+SOC single point with band energies (12 atoms, 8 k-points, bands at 2 k-points): 5.6 min on 32 vCPUs (Intel Xeon)."]}}